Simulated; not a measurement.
{"formula": "SrCo4B4", "space_group": "P4_2/n", "property": "magnetocrystalline anisotropy and orbital moments", "method": {"name": "r²SCAN with spin–orbit coupling, in the projected form, by second variation, summed by tetrahedra, without the spins' canting", "program": "dft", "known_error": "On 20 ferromagnetic metals in our tests, given their measured structures and orders, it had the measured easy direction for 16 and the anisotropy constant within a factor of two for 10, but another order can reverse its sign. r²SCAN has no unique form for spins that can tilt. On 60 random magnets with small cells, in the DFT code but with smearing, older PAW data and coarser k-meshes, the spin–orbit part in its multicollinear form, which we trust less, differed from the projected form's by a median of 21%, and had the other sign for 6."}, "notes": ["The anisotropy is for 0 K, and includes the dipolar energy. We haven't tested the orbital moments against measurements.", "The remaining notes are on the crystal's structure and ground state.", "r²SCAN puts the magnetic metals Cr, Fe and Co too low in energy beside many of their compounds, so one that has been made can seem unstable, most of all where that element is among its competing phases.", "r²SCAN can give a metal moments that are too large, or that the real one lacks, and can choose the wrong order."], "values": {"anisotropy_constant_MJ_per_m3": -0.064, "anisotropy_energy_meV_per_magnetic_atom": -0.0094, "easy_plane_at_right_angles_to": "c", "direction_is_clear_of_the_k_point_error": true, "field_that_turns_it_out_of_the_plane_T": 0.65, "spin_magnetisation_T": 0.25, "orbital_moments_μB": {"spins along c": {"Co": 0.015}, "spins along a": {"Co": 0.013}}}, "structure": {"origin_choice": 2, "cell": {"a": 7.091, "c": 3.754}, "sites": [["Sr", "2a", 0.25, 0.25, 0.25], ["Co", "8g", 0.1156, 0.6366, 0.1442], ["B", "8g", 0.0507, 0.9144, 0.1461]], "relaxed_in": "r²SCAN", "starting_structure": "a calculated one from the Alexandria database"}, "ground_state": {"method": "r²SCAN", "program": "dft", "energy_above_hull_meV_per_atom": 38, "magnetic_order": "ferromagnetic"}, "notes_on_the_results": {"notes": ["Spin–orbit coupling is added to the collinear state by second variation. In r²SCAN the spin moments within atomic spheres are Co 0.58 μB.", "The spins lie in the plane at right angles to c. Along c they cost 0.0094 meV per magnetic atom more, so K = −0.064 MJ/m³, to within about 0.011 from the k-points and how they are summed.", "In meV per magnetic atom, the energy along a less that along c is made of −0.0079 from spin–orbit coupling in second variation with smearing, −0.0021 from removing the smearing and +0.0007 from the dipolar fields between the atoms (without a sample's shape). Half the change in each element's spin–orbit energy is Sr −0.0043, Co −0.0032, B −0.0001. That splits what two elements cause together equally between them, and would add up to the first part if second order were exact.", "Orbital moments are means over a site's atoms, projected on orthogonalised (Löwdin) atomic orbitals, in second variation, and positive where parallel to the atom's spin.", "As a magnet it has no easy axis, and so no magnetic hardness.", "The dipolar part is summed over the spin density of the run without spin–orbit coupling. It leaves out each atom's field on itself, taking an atom to be all the points that lie nearest to it. With touching spheres as the atoms, it would be +0.0006 meV per magnetic atom, in place of +0.0007.", "In its projected form, r²SCAN sees the spin density only along the direction that is being tested, so a tilt of the spins away from that direction has no exchange field. Symmetry lets the spins cant when they lie along some of these directions. The projected form leaves out the energy of that canting, which can exceed the whole anisotropy, and reverse its sign.", "The finest k-mesh has 1,728 points. The directions' energies are summed on it by tetrahedra, which have no smearing but converge more slowly with the k-mesh. The density, the spin and orbital moments and the elements' shares have a Gaussian smearing of 0.1 eV. The PAW data and the cutoff, of 561 eV, are the defaults of the DFT code."]}, "run_times": {"this_property": ["r²SCAN single point (18 atoms, 216 k-points, spin-polarised): 39 s on 4 vCPUs (Intel Xeon).", "NumPy and SciPy, dipolar sum over the spin density: 15 s on 4 vCPUs (Intel Xeon).", "r²SCAN single point with force-theorem magnetic anisotropy, continued from the converged state (18 atoms, 216 k-points, 1,728-point k-mesh for the non-self-consistent bands, spin-polarised): 7.4 min on 4 vCPUs (Intel Xeon).", "Together these used 33 vCPU-minutes."]}}